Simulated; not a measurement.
{"series": "Core levels after adsorption of imidazole on the close-packed faces of bare metals", "what_changes": "the metal", "about": "These values are gathered from the members' own records, and the series may have further members that aren't given here. A pair of members is compared in the methods that have both. The methods disagree on it if two put it in opposite orders, each by more than any stated margin, and it's otherwise too close to tell if one is within that margin. Signs are counted likewise. A percentage is null where the mean size is within the margin. Agreement between methods doesn't show that they're right.", "quantities": [{"quantity": "N 1s binding energy from the Fermi level, in eV", "methods_and_checks": ["Plane-wave PAW DFT in VASP 6.6.1, as the difference of total energies with and without a core hole, corrected on a surface for the hole's periodic images. Each functional takes the same structure, which r²SCAN+rVV10 in our DFT code relaxed, mostly from a learned potential's proposal. Each element's binding energies are tied to one measured line, so the functionals' agreement on their size shows little, and it's their changes between members that test them. The runs have a frozen core, and on our test molecules r²SCAN's 2p shifts of Al, Si, P and S were on average 6 to 7% larger than all-electron PySCF's, by up to 0.6 eV, and some metals' were off by as large a share or more. A small shift whose initial- and final-state parts nearly cancel can be off by a larger one. A member with unlike atoms of an element gives the sort that its note names. Unless the quantity names an element, that atom can be of another element from one member to the next, as the one that binds comes first. Outside metals each face has its own zero, its vacuum level, so a change of binding energy between faces includes that of their potentials, and spectra wouldn't show it as it stands. Members can differ in their site and coverage, and their own records have the known errors."], "members": [{"member": "bare Cu(111)", "note": "1s of N in imidazole, bonded to 2 C, and to Cu of the surface; its own record has a doubt; its sort is unchecked against measurements. With a hole in every cell the work function is under 2 eV, so the species probably draws too many electrons.", "r²SCAN": 399.71, "RPBE": 399.65, "PBEsol": 399.75}, {"member": "bare Mo(110)", "note": "1s of N in imidazole, bonded to 2 C, and to 2 Mo of the surface; its sort is unchecked against measurements", "r²SCAN": 398.41, "RPBE": 398.48, "PBEsol": 398.67}, {"member": "bare Ru(0001)", "note": "1s of N in imidazole, bonded to H and 2 C, and to Ru of the surface; its sort is unchecked against measurements", "r²SCAN": 400.18, "RPBE": 400.19, "PBEsol": 400.29}, {"member": "bare W(110)", "note": "1s of N in imidazole, bonded to 2 C, and to 2 W of the surface; its sort is unchecked against measurements", "r²SCAN": 398.57, "RPBE": 398.64, "PBEsol": 398.83}]}, {"quantity": "shift from free imidazole's N bonded to 2 C, in eV", "methods_and_checks": ["Plane-wave PAW DFT in VASP 6.6.1, as the difference of total energies with and without a core hole, corrected on a surface for the hole's periodic images. Each functional takes the same structure, which r²SCAN+rVV10 in our DFT code relaxed, mostly from a learned potential's proposal. Each element's binding energies are tied to one measured line, so the functionals' agreement on their size shows little, and it's their changes between members that test them. The runs have a frozen core, and on our test molecules r²SCAN's 2p shifts of Al, Si, P and S were on average 6 to 7% larger than all-electron PySCF's, by up to 0.6 eV, and some metals' were off by as large a share or more. A small shift whose initial- and final-state parts nearly cancel can be off by a larger one. A member with unlike atoms of an element gives the sort that its note names. Unless the quantity names an element, that atom can be of another element from one member to the next, as the one that binds comes first. Outside metals each face has its own zero, its vacuum level, so a change of binding energy between faces includes that of their potentials, and spectra wouldn't show it as it stands. Members can differ in their site and coverage, and their own records have the known errors."], "members": [{"member": "bare Cu(111)", "note": "1s of N in imidazole, bonded to 2 C, and to Cu of the surface; counted from free imidazole's N bonded to 2 C; its own record has a doubt; its sort is unchecked against measurements. With a hole in every cell the work function is under 2 eV, so the species probably draws too many electrons.", "r²SCAN": 0.23, "RPBE": 0.01, "PBEsol": 0.23}, {"member": "bare Mo(110)", "note": "1s of N in imidazole, bonded to 2 C, and to 2 Mo of the surface; counted from free imidazole's N bonded to 2 C; its sort is unchecked against measurements", "r²SCAN": -1.29, "RPBE": -1.32, "PBEsol": -1.03}, {"member": "bare Ru(0001)", "note": "1s of N in imidazole, bonded to 2 C, and to Ru of the surface; counted from free imidazole's N bonded to 2 C; its sort is unchecked against measurements", "r²SCAN": -1.18, "RPBE": -1.26, "PBEsol": -1.01}, {"member": "bare W(110)", "note": "1s of N in imidazole, bonded to 2 C, and to 2 W of the surface; counted from free imidazole's N bonded to 2 C; its sort is unchecked against measurements", "r²SCAN": -0.85, "RPBE": -0.93, "PBEsol": -0.7}], "agreement": {"margin": 0.1, "all methods": {"on_each_member's_sign": {"agree": 3, "disagree": 0, "too_close_to_tell": 1}, "on_each_pair's_order": {"agree": 5, "disagree": 0, "too_close_to_tell": 1}}, "RPBE against r²SCAN": {"on_each_member's_sign": {"agree": 3, "disagree": 0, "too_close_to_tell": 1}, "on_each_pair's_order": {"agree": 5, "disagree": 0, "too_close_to_tell": 1}, "mean_difference": -0.103, "mean_absolute_difference_as_percent_of_the_mean_size": 11.5, "mean_absolute_difference_in_changes_between_members_as_percent_of_their_mean_size": 11.7}, "PBEsol against r²SCAN": {"on_each_member's_sign": {"agree": 4, "disagree": 0}, "on_each_pair's_order": {"agree": 5, "disagree": 0, "too_close_to_tell": 1}, "mean_difference": 0.145, "mean_absolute_difference_as_percent_of_the_mean_size": 16.3, "mean_absolute_difference_in_changes_between_members_as_percent_of_their_mean_size": 16.4}}}, {"quantity": "C 1s binding energy from the Fermi level, in eV", "methods_and_checks": ["Plane-wave PAW DFT in VASP 6.6.1, as the difference of total energies with and without a core hole, corrected on a surface for the hole's periodic images. Each functional takes the same structure, which r²SCAN+rVV10 in our DFT code relaxed, mostly from a learned potential's proposal. Each element's binding energies are tied to one measured line, so the functionals' agreement on their size shows little, and it's their changes between members that test them. The runs have a frozen core, and on our test molecules r²SCAN's 2p shifts of Al, Si, P and S were on average 6 to 7% larger than all-electron PySCF's, by up to 0.6 eV, and some metals' were off by as large a share or more. A small shift whose initial- and final-state parts nearly cancel can be off by a larger one. A member with unlike atoms of an element gives the sort that its note names. Unless the quantity names an element, that atom can be of another element from one member to the next, as the one that binds comes first. Outside metals each face has its own zero, its vacuum level, so a change of binding energy between faces includes that of their potentials, and spectra wouldn't show it as it stands. Members can differ in their site and coverage, and their own records have the known errors."], "members": [{"member": "bare Cu(111)", "note": "1s of C in imidazole, bonded to H and 2 N; its sort is unchecked against measurements", "r²SCAN": 286.48, "RPBE": 286.35, "PBEsol": 286.42}, {"member": "bare Mo(110)", "note": "1s of C in imidazole, bonded to H and 2 N, and to Mo of the surface; its sort is unchecked against measurements", "r²SCAN": 285.16, "RPBE": 285.19, "PBEsol": 285.33}, {"member": "bare Ru(0001)", "note": "1s of C in imidazole, bonded to H and 2 N, and to Ru of the surface; its sort is unchecked against measurements", "r²SCAN": 285.85, "RPBE": 285.82, "PBEsol": 285.94}, {"member": "bare W(110)", "note": "1s of C in imidazole, bonded to H and 2 N, and to W of the surface; its sort is unchecked against measurements", "r²SCAN": 285.2, "RPBE": 285.25, "PBEsol": 285.38}], "agreement": {"margin": 0.1, "all methods": {"on_each_member's_sign": {"agree": 4, "disagree": 0}, "on_each_pair's_order": {"agree": 5, "disagree": 0, "too_close_to_tell": 1}}, "RPBE against r²SCAN": {"on_each_member's_sign": {"agree": 4, "disagree": 0}, "on_each_pair's_order": {"agree": 5, "disagree": 0, "too_close_to_tell": 1}, "mean_difference": -0.02, "mean_absolute_difference_as_percent_of_the_mean_size": 0.0, "mean_absolute_difference_in_changes_between_members_as_percent_of_their_mean_size": 13.0}, "PBEsol against r²SCAN": {"on_each_member's_sign": {"agree": 4, "disagree": 0}, "on_each_pair's_order": {"agree": 5, "disagree": 0, "too_close_to_tell": 1}, "mean_difference": 0.095, "mean_absolute_difference_as_percent_of_the_mean_size": 0.0, "mean_absolute_difference_in_changes_between_members_as_percent_of_their_mean_size": 17.4}}}, {"quantity": "shift from free imidazole's C bonded to H and 2 N, in eV", "methods_and_checks": ["Plane-wave PAW DFT in VASP 6.6.1, as the difference of total energies with and without a core hole, corrected on a surface for the hole's periodic images. Each functional takes the same structure, which r²SCAN+rVV10 in our DFT code relaxed, mostly from a learned potential's proposal. Each element's binding energies are tied to one measured line, so the functionals' agreement on their size shows little, and it's their changes between members that test them. The runs have a frozen core, and on our test molecules r²SCAN's 2p shifts of Al, Si, P and S were on average 6 to 7% larger than all-electron PySCF's, by up to 0.6 eV, and some metals' were off by as large a share or more. A small shift whose initial- and final-state parts nearly cancel can be off by a larger one. A member with unlike atoms of an element gives the sort that its note names. Unless the quantity names an element, that atom can be of another element from one member to the next, as the one that binds comes first. Outside metals each face has its own zero, its vacuum level, so a change of binding energy between faces includes that of their potentials, and spectra wouldn't show it as it stands. Members can differ in their site and coverage, and their own records have the known errors."], "members": [{"member": "bare Cu(111)", "note": "1s of C in imidazole, bonded to H and 2 N; counted from free imidazole's C bonded to H and 2 N; its sort is unchecked against measurements", "r²SCAN": -0.59, "RPBE": -0.82, "PBEsol": -0.61}, {"member": "bare Mo(110)", "note": "1s of C in imidazole, bonded to H and 2 N, and to Mo of the surface; counted from free imidazole's C bonded to H and 2 N; its sort is unchecked against measurements", "r²SCAN": -2.13, "RPBE": -2.14, "PBEsol": -1.89}, {"member": "bare Ru(0001)", "note": "1s of C in imidazole, bonded to H and 2 N, and to Ru of the surface; counted from free imidazole's C bonded to H and 2 N; its sort is unchecked against measurements", "r²SCAN": -1.03, "RPBE": -1.09, "PBEsol": -0.84}, {"member": "bare W(110)", "note": "1s of C in imidazole, bonded to H and 2 N, and to W of the surface; counted from free imidazole's C bonded to H and 2 N; its sort is unchecked against measurements", "r²SCAN": -1.8, "RPBE": -1.85, "PBEsol": -1.66}], "agreement": {"margin": 0.1, "all methods": {"on_each_member's_sign": {"agree": 4, "disagree": 0}, "on_each_pair's_order": {"agree": 6, "disagree": 0}}, "RPBE against r²SCAN": {"on_each_member's_sign": {"agree": 4, "disagree": 0}, "on_each_pair's_order": {"agree": 6, "disagree": 0}, "mean_difference": -0.0875, "mean_absolute_difference_as_percent_of_the_mean_size": 6.3, "mean_absolute_difference_in_changes_between_members_as_percent_of_their_mean_size": 12.4}, "PBEsol against r²SCAN": {"on_each_member's_sign": {"agree": 4, "disagree": 0}, "on_each_pair's_order": {"agree": 6, "disagree": 0}, "mean_difference": 0.138, "mean_absolute_difference_as_percent_of_the_mean_size": 10.6, "mean_absolute_difference_in_changes_between_members_as_percent_of_their_mean_size": 15.4}}}, {"quantity": "shift from free imidazole's N bonded to H and 2 C, in eV", "methods_and_checks": ["Plane-wave PAW DFT in VASP 6.6.1, as the difference of total energies with and without a core hole, corrected on a surface for the hole's periodic images. Each functional takes the same structure, which r²SCAN+rVV10 in our DFT code relaxed, mostly from a learned potential's proposal. Each element's binding energies are tied to one measured line, so the functionals' agreement on their size shows little, and it's their changes between members that test them. The runs have a frozen core, and on our test molecules r²SCAN's 2p shifts of Al, Si, P and S were on average 6 to 7% larger than all-electron PySCF's, by up to 0.6 eV, and some metals' were off by as large a share or more. A small shift whose initial- and final-state parts nearly cancel can be off by a larger one. A member with unlike atoms of an element gives the sort that its note names. Unless the quantity names an element, that atom can be of another element from one member to the next, as the one that binds comes first. Outside metals each face has its own zero, its vacuum level, so a change of binding energy between faces includes that of their potentials, and spectra wouldn't show it as it stands. Members can differ in their site and coverage, and their own records have the known errors."], "members": [{"member": "bare Cu(111)", "note": "1s of N in imidazole, bonded to H and 2 C; counted from free imidazole's N bonded to H and 2 C; its own record has a doubt; its sort is unchecked against measurements. With a hole in every cell the work function is under 2 eV, so the species probably draws too many electrons.", "r²SCAN": -0.12, "RPBE": -0.4, "PBEsol": -0.18}, {"member": "bare Mo(110)", "note": "1s of N in imidazole, bonded to H and 2 C, and to Mo of the surface; counted from free imidazole's N bonded to H and 2 C; its sort is unchecked against measurements", "r²SCAN": -2.37, "RPBE": -2.42, "PBEsol": -2.16}, {"member": "bare Ru(0001)", "note": "1s of N in imidazole, bonded to H and 2 C, and to Ru of the surface; counted from free imidazole's N bonded to H and 2 C; its sort is unchecked against measurements", "r²SCAN": -1.51, "RPBE": -1.57, "PBEsol": -1.33}, {"member": "bare W(110)", "note": "1s of N in imidazole, bonded to H and 2 C, and to W of the surface; counted from free imidazole's N bonded to H and 2 C; its sort is unchecked against measurements", "r²SCAN": -2.05, "RPBE": -2.12, "PBEsol": -1.92}], "agreement": {"margin": 0.1, "all methods": {"on_each_member's_sign": {"agree": 4, "disagree": 0}, "on_each_pair's_order": {"agree": 6, "disagree": 0}}, "RPBE against r²SCAN": {"on_each_member's_sign": {"agree": 4, "disagree": 0}, "on_each_pair's_order": {"agree": 6, "disagree": 0}, "mean_difference": -0.115, "mean_absolute_difference_as_percent_of_the_mean_size": 7.6, "mean_absolute_difference_in_changes_between_members_as_percent_of_their_mean_size": 9.6}, "PBEsol against r²SCAN": {"on_each_member's_sign": {"agree": 4, "disagree": 0}, "on_each_pair's_order": {"agree": 6, "disagree": 0}, "mean_difference": 0.115, "mean_absolute_difference_as_percent_of_the_mean_size": 9.6, "mean_absolute_difference_in_changes_between_members_as_percent_of_their_mean_size": 11.8}}}, {"quantity": "shift from free imidazole's C bonded to H, C and N, in eV", "methods_and_checks": ["Plane-wave PAW DFT in VASP 6.6.1, as the difference of total energies with and without a core hole, corrected on a surface for the hole's periodic images. Each functional takes the same structure, which r²SCAN+rVV10 in our DFT code relaxed, mostly from a learned potential's proposal. Each element's binding energies are tied to one measured line, so the functionals' agreement on their size shows little, and it's their changes between members that test them. The runs have a frozen core, and on our test molecules r²SCAN's 2p shifts of Al, Si, P and S were on average 6 to 7% larger than all-electron PySCF's, by up to 0.6 eV, and some metals' were off by as large a share or more. A small shift whose initial- and final-state parts nearly cancel can be off by a larger one. A member with unlike atoms of an element gives the sort that its note names. Unless the quantity names an element, that atom can be of another element from one member to the next, as the one that binds comes first. Outside metals each face has its own zero, its vacuum level, so a change of binding energy between faces includes that of their potentials, and spectra wouldn't show it as it stands. Members can differ in their site and coverage, and their own records have the known errors."], "members": [{"member": "bare Cu(111)", "note": "1s of C in imidazole, bonded to H, C and N; the mean of 1 at -0.15 and 1 at -0.15 in r²SCAN; counted from free imidazole's C bonded to H, C and N (the one at 290.84 eV in r²SCAN, 1.37 and 1.37 Å from its heavy neighbours) and free imidazole's C bonded to H, C and N (the one at 291.27 eV in r²SCAN, 1.37 and 1.37 Å from its heavy neighbours); its own record has a doubt; its sort is unchecked against measurements. With a hole in every cell the work function is under 2 eV, so the species probably draws too many electrons.", "r²SCAN": -0.15, "RPBE": -0.39, "PBEsol": -0.21}, {"member": "bare Mo(110)", "note": "1s of C in imidazole, bonded to H, N and C, and to Mo of the surface; counted from free imidazole's C bonded to H, C and N (the one at 290.84 eV in r²SCAN, 1.37 and 1.37 Å from its heavy neighbours); its sort is unchecked against measurements. Of its like atoms that share a line, only the one with the hole gives the shift. They differ in the gas, so a step to another member can include a change of atom.", "r²SCAN": -1.54, "RPBE": -1.61, "PBEsol": -1.37}, {"member": "bare Ru(0001)", "note": "1s of C in imidazole, bonded to H, N and C, and to Ru of the surface; counted from free imidazole's C bonded to H, C and N (the one at 290.84 eV in r²SCAN, 1.37 and 1.37 Å from its heavy neighbours); its sort is unchecked against measurements. Of its like atoms that share a line, only the one with the hole gives the shift. They differ in the gas, so a step to another member can include a change of atom.", "r²SCAN": -0.88, "RPBE": -0.97, "PBEsol": -0.73}, {"member": "bare W(110)", "note": "1s of C in imidazole, bonded to H, N and C, and to W of the surface; counted from free imidazole's C bonded to H, C and N (the one at 290.84 eV in r²SCAN, 1.37 and 1.37 Å from its heavy neighbours); its sort is unchecked against measurements. Of its like atoms that share a line, only the one with the hole gives the shift. They differ in the gas, so a step to another member can include a change of atom.", "r²SCAN": -1.26, "RPBE": -1.38, "PBEsol": -1.2}], "agreement": {"margin": 0.1, "all methods": {"on_each_member's_sign": {"agree": 4, "disagree": 0}, "on_each_pair's_order": {"agree": 6, "disagree": 0}}, "RPBE against r²SCAN": {"on_each_member's_sign": {"agree": 4, "disagree": 0}, "on_each_pair's_order": {"agree": 6, "disagree": 0}, "mean_difference": -0.13, "mean_absolute_difference_as_percent_of_the_mean_size": 13.6, "mean_absolute_difference_in_changes_between_members_as_percent_of_their_mean_size": 11.9}, "PBEsol against r²SCAN": {"on_each_member's_sign": {"agree": 4, "disagree": 0}, "on_each_pair's_order": {"agree": 6, "disagree": 0}, "mean_difference": 0.08, "mean_absolute_difference_as_percent_of_the_mean_size": 11.5, "mean_absolute_difference_in_changes_between_members_as_percent_of_their_mean_size": 17.1}}}, {"quantity": "shift from the substrate's own line, of a surface atom that the species has changed, in eV", "methods_and_checks": ["Plane-wave PAW DFT in VASP 6.6.1, as the difference of total energies with and without a core hole, corrected on a surface for the hole's periodic images. Each functional takes the same structure, which r²SCAN+rVV10 in our DFT code relaxed, mostly from a learned potential's proposal. Each element's binding energies are tied to one measured line, so the functionals' agreement on their size shows little, and it's their changes between members that test them. The runs have a frozen core, and on our test molecules r²SCAN's 2p shifts of Al, Si, P and S were on average 6 to 7% larger than all-electron PySCF's, by up to 0.6 eV, and some metals' were off by as large a share or more. A small shift whose initial- and final-state parts nearly cancel can be off by a larger one. A member with unlike atoms of an element gives the sort that its note names. Unless the quantity names an element, that atom can be of another element from one member to the next, as the one that binds comes first. Outside metals each face has its own zero, its vacuum level, so a change of binding energy between faces includes that of their potentials, and spectra wouldn't show it as it stands. Members can differ in their site and coverage, and their own records have the known errors."], "members": [{"member": "bare Cu(111)", "note": "2p3/2 of surface Cu bonded to 9 Cu, and to N of the species; its sort is unchecked against measurements", "r²SCAN": -0.24, "RPBE": -0.23, "PBEsol": -0.22}, {"member": "bare Mo(110)", "note": "3d5/2 of surface Mo bonded to 10 Mo, and to 2 C and N of the species; its sort is unchecked against measurements", "r²SCAN": -0.25, "RPBE": -0.23, "PBEsol": -0.24}, {"member": "bare Ru(0001)", "note": "3d5/2 of surface Ru bonded to 9 Ru, and to N and C of the species; its sort is unchecked against measurements", "r²SCAN": -0.2, "RPBE": -0.18, "PBEsol": -0.17}, {"member": "bare W(110)", "note": "4f7/2 of surface W bonded to 10 W, and to N of the species; its sort is unchecked against measurements", "r²SCAN": -0.08, "RPBE": -0.08, "PBEsol": -0.07}], "agreement": {"margin": 0.1, "all methods": {"on_each_member's_sign": {"agree": 3, "disagree": 0, "too_close_to_tell": 1}, "on_each_pair's_order": {"agree": 2, "disagree": 0, "too_close_to_tell": 4}}, "RPBE against r²SCAN": {"on_each_member's_sign": {"agree": 3, "disagree": 0, "too_close_to_tell": 1}, "on_each_pair's_order": {"agree": 2, "disagree": 0, "too_close_to_tell": 4}, "mean_difference": 0.0125, "mean_absolute_difference_as_percent_of_the_mean_size": 6.5, "mean_absolute_difference_in_changes_between_members_as_percent_of_their_mean_size": null}, "PBEsol against r²SCAN": {"on_each_member's_sign": {"agree": 3, "disagree": 0, "too_close_to_tell": 1}, "on_each_pair's_order": {"agree": 2, "disagree": 0, "too_close_to_tell": 4}, "mean_difference": 0.0175, "mean_absolute_difference_as_percent_of_the_mean_size": 9.1, "mean_absolute_difference_in_changes_between_members_as_percent_of_their_mean_size": null}}}]}